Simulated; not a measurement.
{"formula": "CuZnSnO4", "space_group": "Imma", "property": "lattice thermal conductivity", "of": {"temperature_K": 600}, "method": {"name": "the phonons' Boltzmann equation with three-phonon, four-phonon and isotope scattering but none by spins, and wave-like tunnelling between branches, on forces from r²SCAN", "program": "The DFT code, phono3py 4.13 and FourPhonon 1.3, with our own scripts for the force constants", "known_error": "In our test of r²SCAN near 300 K on 44 crystals that are bonded in three dimensions, it lay typically 13% above single crystals' measured values and 50% above polycrystals', and one in ten was off by a factor of 2. None of those was a metal or a magnet, or held hydrogen."}, "notes": ["The crystal is taken as perfectly ordered, and any mixing of its elements on one kind of site, as in a solid solution, would usually lower the conductivity, and greatly if their masses differ widely.", "The conductivity is a mean over directions, for the perfect lattice as it is at 0 K, whether or not that survives to this temperature.", "The force constants were fitted to the forces in 50 randomly displaced supercells, with Born charges found by perturbation theory with PBEsol+U, on the crystal as relaxed in that, with a U of 7 eV on Cu.", "The strongest bonds set the cubic forces' share, which says little of a loosely held atom.", "The carriers' medians are weighted by the heat that each mode carries, and that of the free path needn't be the product of the other two. These medians follow whichever modes still carry the heat, so more scattering can raise them.", "Branches are counted from the lowest at each wavevector.", "The phonons' mesh has 630 wavevectors, and a listed mode's share of the heat is that of all its equivalent wavevectors together. The modes nearest Γ also stand for the longer waves that the mesh misses, so their shares, and those of the lowest frequencies, depend on the mesh.", "Tunnelling between branches is in the conductivity, and is left out of the shares of the heat and of the medians.", "The heat capacity and the diffusivity too are the vibrations' alone.", "Wavevectors q are in the reciprocal axes of the conventional cell.", "The values leave out spin–orbit coupling.", "The remaining notes are on the crystal's structure and ground state.", "r²SCAN can choose the wrong magnetic order, or give one to a crystal that really has none."], "caution": "The crystal's structure or ground state is in some doubt; see the notes after the results.", "values": {"conductivity_W_per_m_K": 8.5, "conductivity_by_axis_W_per_m_K": {"a": 8.7, "b": 10, "c": 6.6}, "isotopically_pure_conductivity_W_per_m_K": 8.6, "conductivity_in_100_nm_grains_W_per_m_K": 5.3, "conductivity_by_axis_within_one_100_nm_grain_W_per_m_K": {"a": 5.2, "b": 7.0, "c": 3.9}, "frequency_below_which_heat_is_carried_in_100_nm_grains_cm-1": {"50%": 80, "90%": 250}, "percent_of_heat_by_the_lowest_three_branches_in_100_nm_grains": 69, "lattice_thermal_diffusivity_mm2_per_s": 2.5, "isochoric_heat_capacity_MJ_per_m3_K": 3.35, "heat_carriers": {"median_free_path_nm": 55, "median_speed_km_per_s": 3.0, "median_lifetime_ps": 13, "percent_of_heat_capacity_that_carries_half_the_heat": 0.61}, "frequency_below_which_heat_is_carried_cm-1": {"50%": 61, "90%": 167}, "percent_of_heat_by_frequency_cm-1": {"0 to 50": 36, "50 to 100": 43, "100 to 150": 10, "150 to 200": 3, "200 to 250": 2, "250 to 300": 2, "over 300": 4}, "percent_of_heat_by_branch": {"1": 26, "2": 34, "3": 20, "4": 4, "5": 2, "6": 2, "7 to 42": 12}, "modes_that_carry_the_most_heat": [{"branch": 3, "at": "q = (1/9, 0, 0)", "equivalent_wavevectors": 2, "frequency_cm-1": 39, "speed_km_per_s": 6.0, "lifetime_ps": 67, "percent_of_heat": 3.9}, {"branch": 2, "at": "q = (1/9, 1/7, 1/5)", "equivalent_wavevectors": 8, "frequency_cm-1": 45, "speed_km_per_s": 3.6, "lifetime_ps": 43, "percent_of_heat": 3.2}, {"branch": 2, "at": "q = (1/9, 1/7, 0)", "equivalent_wavevectors": 4, "frequency_cm-1": 37, "speed_km_per_s": 3.8, "lifetime_ps": 60, "percent_of_heat": 2.9}, {"branch": 3, "at": "q = (1/9, 0, 1/5)", "equivalent_wavevectors": 4, "frequency_cm-1": 57, "speed_km_per_s": 5.7, "lifetime_ps": 23, "percent_of_heat": 2.4}, {"branch": 2, "at": "q = (1/9, 0, 0)", "equivalent_wavevectors": 2, "frequency_cm-1": 20, "speed_km_per_s": 3.1, "lifetime_ps": 150, "percent_of_heat": 2.3}, {"branch": 1, "at": "q = (0, 0, 1/5)", "equivalent_wavevectors": 2, "frequency_cm-1": 22, "speed_km_per_s": 3.0, "lifetime_ps": 120, "percent_of_heat": 2.2}, {"branch": 3, "at": "q = (0, 1/7, 0)", "equivalent_wavevectors": 2, "frequency_cm-1": 55, "speed_km_per_s": 6.7, "lifetime_ps": 21, "percent_of_heat": 2.0}, {"branch": 1, "at": "q = (1/9, 1/7, 0)", "equivalent_wavevectors": 4, "frequency_cm-1": 34, "speed_km_per_s": 3.2, "lifetime_ps": 56, "percent_of_heat": 2.0}], "heat_capacity_weighted_anharmonic_linewidth_percent_of_frequency": 3.0, "cubic_forces_at_classical_thermal_displacements_percent_of_harmonic": 25, "four_phonon_percent_of_heat_carrying_phonons_scattering": 10, "tunnelling_percent_of_conductivity": 6}, "structure": {"cell": {"a": 5.798, "b": 6.123, "c": 9.111}, "sites": [["Cu", "4c", 0.25, 0.25, 0.25], ["Zn", "4e", 0, 0.25, 0.653], ["Sn", "4a", 0, 0, 0], ["O", "8h", 0, 0.0292, 0.2283], ["O", "8i", 0.2371, 0.25, 0.9851]], "relaxed_in": "r²SCAN", "starting_structure": "a calculated one from the Alexandria database"}, "ground_state": {"method": "r²SCAN", "program": "dft", "energy_above_hull_meV_per_atom": 40, "magnetic_order": "antiferromagnetic"}, "notes_on_the_results": {"notes": ["The forces are those of the antiferromagnetic state that was calculated, at 0 K. Its spins then have less symmetry than the crystal, so the fit averages the force constants over their domains, and misses the harmonic forces by 0.9%. Heat that the spins carry is left out, and so is their scattering of phonons. That scattering would lower the lattice's part, above all where the spins are disordered. In our test at 300 K, MnF₂, MnO and MnTe, and NiO and Fe₂O₃ with a U, came out at 0.7 to 1.4 times their measured conductivities, but Cr₂O₃ at 3.4 times.", "The conductivity would be 11% higher without four-phonon scattering, and unchanged in the relaxation-time approximation.", "Our own correction for the longest sound waves, which phono3py's mesh samples poorly, gives 14% of the conductivity.", "The grains' walls are taken to scatter every phonon. The conductivity in grains includes 0.52 W/(m K) of tunnelling, which was calculated again with the walls' scattering added to the modes' widths. The values by axis within one grain include tunnelling.", "Tunnelling isn't calculated again for the mean values without four-phonon scattering and with one isotope of each element, but is held at 0.51 W/(m K).", "By the fitted force constants, the lowest optical mode at Γ is 89 cm⁻¹, with 74% of its kinetic energy on Cu and 13% on Sn; and the lowest mode of the waves that double the cell, at q = (1/2, 0, 1/2), is 65 cm⁻¹, with 48% of its kinetic energy on Sn, 20% on Zn, 17% on Cu and 15% on O. A mode can be low because its atoms are heavy, so these shares needn't show which atom is held most loosely.", "A separate calculation of its harmonic spectrum, by frozen waves, found no imaginary mode at its own wavevectors.", "The remaining notes are on the crystal's structure and ground state.", "Without a U, the gap in r²SCAN of a compound with moments on an open d shell can be several times too narrow."]}, "run_times": {"this_property": ["Drawing of randomly displaced supercells: 3 s on 4 vCPUs (Intel Xeon).", "r²SCAN single point, 54 runs (spin-polarised): from 25 s (112 atoms, 4 k-points) to 2.9 min (140 atoms, 12 k-points) on 16 vCPUs (AMD EPYC), summing to 53 min.", "PBEsol+U single point, 2 runs (28 atoms, 30 k-points, spin-polarised): 22 to 31 s each on 4 vCPUs.", "PBEsol+U single point (28 atoms, 147 k-points, spin-polarised): 42 s on 16 vCPUs (AMD EPYC).", "PBEsol+U search for the lowest filling of the orbitals (28 atoms, 8 k-points, spin-polarised, light settings): 26 s on 4 vCPUs (AMD EPYC).", "PBEsol+U relaxation (28 atoms, 30 k-points, spin-polarised, 6 steps): 20 s on 16 vCPUs (AMD EPYC).", "PBEsol+U single point with band energies, 2 runs (28 atoms, 147 k-points, spin-polarised): 41 s (bands at 10 k-points) and 64 s (bands at 77 k-points) on 16 vCPUs (AMD EPYC).", "PBEsol+U DFPT permittivity and Born charges with their ground state (28 atoms, 63 k-points, further k-points of its own for the field's response, spin-polarised): 2.9 min on 16 vCPUs (AMD EPYC).", "phono3py and FourPhonon, phonon Boltzmann transport with three-phonon scattering and randomly sampled four-phonon processes, after a fit of force constants to given forces (14 atoms, 630 three-phonon q-points): 3.4 min on 16 vCPUs (Intel Xeon).", "Together these used 17 vCPU-hours."]}}